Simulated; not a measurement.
{"formula": "C12H10CuN2O8", "space_group": "P-1", "property": "magnetic ground state among collinear orders", "method": {"name": "r²SCAN+rVV10", "program": "dft", "known_error": "On insulators without a U in our tests, it told rightly whether a magnet has a net moment or is an antiferromagnet in 124 of 135, missed measured ordered moments by 0.4 μB on average, and gave an order to 9 of 22 that really have none. Its competing phases and elements may have used any of our builds. Put on one zero, their energies agreed within 0.13 meV per atom in nine of ten, but about one magnetic run in fifty ended in another state."}, "notes": ["The moments are spins alone, and a site's is that within a sphere whose radius is about 0.4 of its atom's shortest bond.", "A label such as N2 counts that element's sites, in the structure's order.", "r²SCAN binds monovalent Cu in oxides too weakly against divalent Cu and the metal, by about 0.1 eV for each Cu atom in our test against measurement. So it makes Cu₂O unstable against CuO and Cu, though the real one is stable.", "Without a U, the gap in r²SCAN+rVV10 of a compound with moments on an open d shell can be several times too narrow."], "caution": "Some of these results are doubtful; see the notes after them.", "structure": {"cell": {"a": 4.683, "b": 9.13, "c": 14.312, "alpha": 88.68, "beta": 82.49, "gamma": 75.4}, "sites": [["N", "2i", 0.1678, 0.1387, 0.3358], ["N", "2i", 0.3335, 0.6521, 0.779], ["H", "2i", 0.1009, 0.2678, 0.4084], ["H", "2i", 0.1148, 0.7981, 0.2688], ["H", "2i", 0.1972, 0.0581, 0.9617], ["H", "2i", 0.2761, 0.3324, 0.6809], ["H", "2i", 0.2972, 0.6593, 0.067], ["H", "2i", 0.3716, 0.1665, -0.0002], ["H", "2i", 0.3393, 0.5994, 0.4408], ["H", "2i", 0.4383, 0.1139, 0.5393], ["H", "2i", 0.4101, 0.3802, 0.011], ["H", "2i", 0.4704, 0.1705, 0.8486], ["Cu", "2i", 0.1205, 0.7613, 0.893], ["C", "2i", 0.0211, 0.4936, 0.8428], ["C", "2i", 0.071, 0.014, 0.3359], ["C", "2i", 0.1738, 0.9932, 0.5897], ["C", "2i", 0.1956, 0.8991, 0.2692], ["C", "2i", 0.2462, 0.525, 0.7671], ["C", "2i", 0.3415, 0.3988, 0.3667], ["C", "2i", 0.3565, 0.4321, 0.6885], ["C", "2i", 0.3848, 0.1632, 0.2714], ["C", "2i", 0.423, 0.9178, 0.2029], ["C", "2i", 0.435, 0.5303, 0.3784], ["C", "2i", 0.4669, 0.3052, 0.2846], ["C", "2i", 0.4755, 0.9489, 0.8005], ["O", "2i", 0.0743, 0.6209, 0.1606], ["O", "2i", 0.064, 0.407, 0.0902], ["O", "2i", 0.1435, 0.3648, 0.432], ["O", "2i", 0.2099, 0.1168, 0.0174], ["O", "2i", 0.2629, 0.1181, 0.5902], ["O", "2i", 0.2648, 0.9362, 0.8663], ["O", "2i", 0.2838, 0.8878, 0.5328], ["O", "2i", 0.4084, 0.6965, 0.0114]], "relaxed_in": "r²SCAN+rVV10", "starting_structure": "a measured one from the Crystallography Open Database"}, "values": {"magnetic_order": "antiferromagnetic", "kind_of_order_is_decided_in_this_method": true, "net_moment_μB_per_formula_unit": 0.0, "site_moments_μB": {"N2": [0.06, -0.06], "Cu": [0.68, -0.68], "O2": [0.06, -0.06], "O6": [0.06, -0.06]}, "list_of_orders": [{"order": "the ground state's order (spins opposed in none of the Cu–Cu pairs at 4.68 Å, all at 5.18 Å, all at 5.88 Å and all at 12.06 Å)", "energy_meV_per_magnetic_atom": -1.5}, {"order": "spins opposed in none of the Cu–Cu pairs at 4.68 Å, all at 5.18 Å, all at 5.88 Å and none at 12.06 Å", "energy_meV_per_magnetic_atom": -1.5}, {"order": "spins opposed in none of the Cu–Cu pairs at 4.68 Å, all at 5.18 Å, none at 5.88 Å and none at 12.06 Å", "energy_meV_per_magnetic_atom": -1.5}, {"order": "spins opposed in none of the Cu–Cu pairs at 4.68 Å, all at 5.18 Å, none at 5.88 Å and all at 12.06 Å", "energy_meV_per_magnetic_atom": -1.5}, {"order": "spins opposed in all of the Cu–Cu pairs at 4.68 Å, all at 5.18 Å, all at 5.88 Å and all at 12.06 Å", "energy_meV_per_magnetic_atom": -1.3}, {"order": "parallel spins", "energy_meV_per_magnetic_atom": 0}]}, "ground_state": {"method": "r²SCAN+rVV10", "program": "dft", "energy_above_hull_meV_per_atom": 168}, "notes_on_the_results": {"notes": ["By their coarse meshes of k-points, the list's energies can be several meV off.", "Its volume ends 6% smaller than in the measured structure from which it began. The calculation leaves out thermal and zero-point expansion.", "Spins are parallel out to 4.68 Å, and opposed in all of the Cu–Cu pairs at 5.18 Å and in all at 5.88 Å. The spins form alternating (010) layers, 4.2 to 4.6 Å apart.", "This is the lowest state found from 17 collinear starts. The list's distances and energies, per Cu, are from rougher runs with fewer k-points, on the structure relaxed from parallel spins. With the full k-points, and relaxed only where that promised a gain, this state lies 1.5 meV per Cu below parallel spins. Relaxing this order promised next to no gain, so its structure is the one to which the parallel start relaxed. The list leaves out further states, from −1.3 up."]}}